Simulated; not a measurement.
{"formula": "FrBiCdCl6", "space_group": "P312", "property": "spin–orbit splittings at the band edges", "method": {"name": "r²SCAN with spin–orbit coupling", "program": "dft", "known_error": "In our tests on 11 semiconductors with no atom heavier than tellurium, r²SCAN's split-off energies were typically 5% under the measured ones (in Carrier and Wei, arXiv:cond-mat/0403409), while its gaps are usually too narrow, and its spin splittings have had only one test against measurement (Sakano et al., arXiv:1205.3005)."}, "notes": ["The bands, and so the gap, were made self-consistent with spin–orbit coupling, with no atom moved.", "Coordinates of k are in the reciprocal axes of the conventional cell.", "The remaining notes are on the crystal's structure and ground state.", "Nearly all the compounds of Fr from which the hull is built are copies of like elements' compounds, so a missing competing phase is likelier than usual.", "Without spin–orbit coupling, the gap in r²SCAN+rVV10 of a compound of Pb, Bi or Po can be far wider than the real one, as it is in PbTe and Bi₂Te₃.", "With spin–orbit coupling a gap in r²SCAN+rVV10 is usually too narrow, so it needn't be nearer the real one than the gap without."], "values": {"r²SCAN_gap_without_the_coupling_eV": 4.51, "r²SCAN_gap_with_the_coupling_eV": 3.34, "valence_top_at": "near k = (0.67, −0.33, 0.38)", "conduction_bottom_at": "near k = (0.33, 0.33, 0.3)", "valence_spin_splitting_meV": 17, "conduction_spin_splitting_meV": 210}, "structure": {"cell": {"a": 6.946, "c": 7.792}, "sites": [["Fr", "1a", 0, 0, 0], ["Bi", "1d", "1/3", "2/3", 0.5], ["Cd", "1f", "2/3", "1/3", 0.5], ["Cl", "6l", 0.3796, 0.0094, 0.6985]], "relaxed_in": "r²SCAN+rVV10", "starting_structure": "a guess, made by putting other elements into another crystal's structure, with its cell estimated from like compounds, by learned potentials and a fit to DFT's volumes"}, "ground_state": {"method": "r²SCAN+rVV10", "program": "dft", "energy_above_hull_meV_per_atom": 40, "magnetic_order": "none"}, "notes_on_the_results": {"notes": ["Without the coupling, the conduction edge at A has three levels within 421 meV. With it, the second pair of levels there lies 1.71 eV higher than the first, and the third 1.71 eV higher. The closest fit to one threefold level has a split-off energy of 1.67 eV. That doesn't count as a value, since levels so far apart may be unrelated, and fit by chance.", "Without the coupling, the valence edge isn't a threefold level that lies clear of the other bands, so it gets no split-off energy.", "Spins at the valence edge: the band's two branches lie 17 meV apart, with their spins along [0 0 1]. The edge is a valley away from the k-points at which time reversal makes them meet, so it has no linear coefficient. Of such points the band comes nearest to the edge at L, 34 meV lower, near which its branches part by 2αk, with α of 0.06 eV Å roughly along [0 1 3], under 0.05 along [2 1 0], and next to nothing at right angles to both.", "Spins at the conduction edge: the band's two branches lie 213 meV apart, with their spins along [0 0 1]. The edge is a valley away from the k-points at which time reversal makes them meet, so it has no linear coefficient. Of such points the band comes nearest to the edge at A, 69 meV higher, near which its branches part by 2αk, with α of 0.23 eV Å across [0 0 1] and next to nothing along it."]}, "run_times": {"this_property": ["r²SCAN single point, 2 runs (9 atoms): 7 s (48 k-points) and 29 s (150 k-points) on 4 vCPUs.", "r²SCAN single point with band energies, 2 runs (9 atoms, 48 k-points): 10 s (bands at 10 k-points) and 38 s (bands at 34 k-points) on 4 vCPUs.", "r²SCAN+SOC single point with band energies (9 atoms, 48 k-points, with a search for the band edges over many further k-points): 4.3 min on 16 vCPUs (Intel Xeon).", "Together these used 75 vCPU-minutes."]}}